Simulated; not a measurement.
{"formula": "Ni(CH3O2N2)2·2H2O", "space_group": "C2/c", "property": "relaxed structure and formation energy", "method": {"name": "r²SCAN+U+rVV10 (U = 2.4 eV on Ni)", "program": "dft", "known_error": "On molecular and organic crystals with hydrogen in our tests, none with a Hubbard U, it put 14 formation energies 0.1 eV per atom below their measured enthalpies, and made volumes 5% too small, on average. Its competing phases and elements may have used any of our builds. Put on one zero, their energies agreed within 0.13 meV per atom in nine of ten, but about one magnetic run in fifty ended in another state."}, "notes": ["A learned potential took the relaxation's first steps, and DFT finished it. No distortion of lower symmetry was looked for, except any that an order of spins or orbitals brings, so the crystal may be unstable against one.", "The hull is built from a list of measured and predicted phases of these elements, in the same method. Most of those were relaxed by a learned potential and then loosely by DFT, which in a few left the potential's cell as it was.", "The energies of the metals with a U, and of O₂, F₂ and Cl₂, each have a shift that is fitted to measured formation enthalpies.", "The formation energy leaves out zero-point energy, which matters with so much hydrogen, and in our tests those of compounds rich in N–H bonds lay 0.06 to 0.19 eV per atom below their measured enthalpies.", "A label such as O1 counts that element's sites, in the structure's order.", "Our list of phases has no other structure of this formula, so none was compared.", "In our tests on oxides of divalent Mn or Ni, the gap in r²SCAN with a U was mostly too narrow, by up to 1.8 eV.", "r²SCAN+U+rVV10 can choose the wrong magnetic order, or give one to a crystal that really has none."], "caution": "Some of these results are doubtful; see the notes after them.", "values": {"formation_energy_eV_per_atom": -0.776, "energy_above_hull_meV_per_atom": 93, "band_gap_eV": 4.52, "gap_is_direct": false, "least_direct_gap_eV": 4.55, "density_g_per_cm3": 2.15, "volume_Å3_per_atom": 8.21, "magnetic_order": "antiferromagnetic", "kind_of_order_is_decided_in_this_method": false, "net_moment_μB_per_formula_unit": 0.0, "dimensions_of_bonding": 0, "is_polar": false, "nearest_neighbours_Å": {"O–H": 0.99, "N–H": 1.02, "C–O": 1.27, "Ni–O": 2.04}, "neighbours": {"Ni": "4 O (2 at 2.04 and 2 at 2.09 Å) and 2 N at 2.09 Å [NiO₄N₂ octahedron, angles 81 to 99°; 2 more N at 2.81 Å]", "C": "2 O at 1.27 Å and 1 N at 1.37 Å", "O1": "2 H at 0.99 and 1.00 Å (103° apart) and 1 Ni at 2.09 Å", "O2": "1 C at 1.27 Å", "O3": "1 C at 1.27 Å and 1 Ni at 2.04 Å (C–O–Ni 113°)", "N1": "2 H at 1.02 and 1.03 Å (109° apart), 1 N at 1.41 Å and 1 Ni at 2.09 Å (N–N–Ni 105°)", "N2": "1 H at 1.02 Å, 1 C at 1.37 Å and 1 N at 1.41 Å (C–N–N 119°)", "H1 and H2": "1 O at 0.99 to 1.00 Å, facing 1 O at 1.64 to 1.69 Å (O–H···O 161 to 168°)", "H3": "1 N at 1.02 Å, facing 1 O at 2.36 Å (N–H···O 124°)", "H4 and H5": "1 N at 1.02 to 1.03 Å, facing 1 O at 1.86 to 1.89 Å (N–H···O 160 to 173°)"}, "lowest_mixture_of_other_formulas": [{"formula": "NH4CH2O2N", "space_group": "Ibam", "share_of_atoms": 0.478, "formation_energy_eV_per_atom": -0.74, "structure_is_from": "the Materials Project"}, {"formula": "(NH4)2CO3·H2O", "space_group": "Pnma", "share_of_atoms": 0.246, "formation_energy_eV_per_atom": -0.868, "structure_is_from": "OQMD"}, {"formula": "NiCO3", "space_group": "R-3c", "share_of_atoms": 0.145, "formation_energy_eV_per_atom": -1.495, "structure_is_from": "the Materials Project"}, {"formula": "Ni(OH)2", "space_group": "Cm", "share_of_atoms": 0.072, "formation_energy_eV_per_atom": -1.16, "structure_is_from": "OQMD"}, {"formula": "N2", "share_of_atoms": 0.058}], "energy_above_that_mixture_meV_per_atom": 93}, "structure": {"cell": {"a": 11.631, "b": 6.724, "c": 10.286, "beta": 110.17}, "sites": [["Ni", "4a", 0, 0, 0], ["C", "8f", 0.2486, 0.0248, 0.0347], ["O", "8f", 0.053, 0.2651, 0.6112], ["O", "8f", 0.146, 0.4895, 0.975], ["O", "8f", 0.1494, 0.026, 0.4407], ["N", "8f", 0.1286, 0.1493, 0.1647], ["N", "8f", 0.2438, 0.0966, 0.157], ["H", "8f", 0.023, 0.3417, 0.9024], ["H", "8f", 0.0962, 0.3451, 0.5608], ["H", "8f", 0.1199, 0.3002, 0.1564], ["H", "8f", 0.1292, 0.1069, 0.2609], ["H", "8f", 0.1806, 0.3339, 0.7769]], "relaxed_in": "r²SCAN+U+rVV10 (U = 2.4 eV on Ni)", "before_relaxation": {"source": "a calculated one from the Materials Project", "space_group": "C2/c", "cell": {"a": 11.658, "b": 6.995, "c": 10.462, "beta": 109.88}, "sites": [["Ni", "4a", 0, 0, 0], ["C", "8f", 0.2476, 0.0256, 0.0317], ["O", "8f", 0.053, 0.2658, 0.6106], ["O", "8f", 0.1466, 0.4843, 0.9793], ["O", "8f", 0.1488, 0.0304, 0.4408], ["N", "8f", 0.1274, 0.1413, 0.1621], ["N", "8f", 0.2421, 0.0992, 0.1508], ["H", "8f", 0.0246, 0.3384, 0.905], ["H", "8f", 0.0975, 0.3459, 0.5627], ["H", "8f", 0.1143, 0.2863, 0.154], ["H", "8f", 0.13, 0.0979, 0.2575], ["H", "8f", 0.1826, 0.3326, 0.7846]]}}, "notes_on_the_results": {"notes": ["The lowest orders that were compared lie within 1 meV per magnetic atom of each other, so in this method the crystal would order only below about 10 K, if at all, unless other pairs of spins couple more strongly.", "Through its 4 O and 2 N, Ni shares corners with 2 C. Through its 2 O and 1 N, C shares a corner with 1 Ni.", "The strongest bonds, judged by their lengths, form separate NiC₂O₆N₄H₁₀ groups, and the shortest contact between those is O–H at 1.64 Å. Between atoms other than H it is O–O at 2.63 Å.", "The formation energy is relative to Ni's fitted energy, graphite, O₂'s fitted energy, N₂ molecules and H₂ molecules.", "The relaxed crystal is itself among the listed phases, one from the Materials Project, and the Materials Project or the COD lists a sample in its space group.", "The magnetic order is undecided, since the lowest states are too close to rank with confidence.", "The gap depends on the order: in r²SCAN+U+rVV10 and on the same k-points, another state, with a net moment of 2.0 μB per formula unit, has a gap that is 0.14 eV narrower.", "Occupations of the d shells' natural orbitals, out of 1 for each spin, with U = 2.4 eV on Ni: Ni, majority 1.00 × 4, 0.99 and minority 1.00 × 2, 0.99, 0.16, 0.13.", "The band gap is indirect, from the zone-boundary point k = (0.5, 0.5, 0) to the zone-boundary point k = (1, 0, −0.5). The least direct gap lies at the zone-boundary point k = (1, 0, −0.5). Here k is in the reciprocal axes of the conventional cell."]}, "run_times": {"relaxation_and_ground_state": ["The learned potential PET-OMat, first guess at the structure, which DFT may not use (46 atoms): 14 s on 4 vCPUs (AMD EPYC).", "r²SCAN+U+rVV10 single point, 12 runs (spin-polarised): from 5 s (46 atoms, 18 k-points, light settings) to 12 s (92 atoms, 9 k-points, light settings) on 16 vCPUs (AMD EPYC), summing to 1.8 min.", "r²SCAN+U+rVV10 single point (46 atoms, 18 k-points, light settings): 13 s on 4 vCPUs (AMD EPYC).", "r²SCAN+U+rVV10 relaxation, 3 runs (46 atoms, spin-polarised): from 18 s (108 k-points, 2 steps) to 46 s (30 k-points, 13 steps) on 16 vCPUs (AMD EPYC), summing to 98 s.", "r²SCAN+U+rVV10 single point with band energies, 2 runs (46 atoms, 108 k-points, spin-polarised): 31 s (bands at 53 k-points) and 41 s (bands at 107 k-points) on 16 vCPUs (AMD EPYC).", "Together these used 76 vCPU-minutes."]}}